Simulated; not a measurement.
{"formula": "MoRh6Zn5", "space_group": "Cmmm", "property": "relaxed structure and formation energy", "method": {"name": "r²SCAN", "program": "dft", "known_error": "On alloys and other crystals with few anions or none in our tests, it missed measured formation enthalpies by 0.05 eV per atom and volumes by 1.5% on average. Its competing phases and elements may have used any of our builds. Put on one zero, their energies agreed within 0.13 meV per atom in nine of ten, but about one magnetic run in fifty ended in another state."}, "notes": ["A learned potential took the relaxation's first steps, and DFT finished it. No distortion of lower symmetry was looked for, except any that an order of spins or orbitals brings, so the crystal may be unstable against one.", "The hull is built from a list of measured and predicted phases of these elements, in the same method. Most of those were relaxed by a learned potential and then loosely by DFT, which in a few left the potential's cell as it was.", "In our tests the cohesive energies of 22 transition metals missed by 0.4 eV per atom on average, and a compound carries its elements' errors in proportion.", "The states at the Fermi level are averaged over about 0.1 eV.", "A label such as Rh1 counts that element's sites, in the structure's order.", "The formation energy is relative to bcc Mo, fcc Rh and hcp Zn.", "Our list of phases has no other structure of this formula, so none was compared."], "values": {"formation_energy_eV_per_atom": -0.427, "energy_above_hull_meV_per_atom": 0, "cohesive_energy_eV_per_atom": 4.23, "band_gap_eV": 0.0, "states_at_fermi_level_per_eV_per_atom": 0.35, "unenhanced_sommerfeld_coefficient_mJ_per_K2_per_mol_of_atoms": 0.82, "density_g_per_cm3": 10.61, "volume_Å3_per_atom": 13.57, "magnetic_order": "none", "dimensions_of_bonding": 3, "is_polar": false, "nearest_neighbours_Å": {"Rh–Zn": 2.57, "Mo–Rh": 2.58}, "neighbours": {"Mo": "8 Rh (4 at 2.58 and 4 at 2.61 Å) and 6 Zn (2 at 3.00 and 4 at 3.03 Å)", "Rh1": "6 Zn (2 at 2.60, 2 at 2.61 and 2 at 2.62 Å), 2 Mo at 2.61 Å and 6 Rh (4 at 2.99 and 2 at 3.00 Å)", "Rh2": "7 Zn (1 at 2.57, 3 at 2.60 and 3 at 2.61 Å), 1 Mo at 2.58 Å and 6 Rh (3 at 2.99, 1 at 3.01 and 2 at 3.05 Å)", "Zn1": "8 Rh (4 at 2.57 and 4 at 2.61 Å), 2 Mo at 3.00 Å and 4 Zn at 3.01 Å", "Zn2": "8 Rh (2 at 2.60, 4 at 2.61 and 2 at 2.62 Å), 4 Zn (2 at 2.97 and 2 at 3.00 Å) and 2 Mo at 3.03 Å", "Zn3": "8 Rh (6 at 2.60 and 2 at 2.61 Å) and 6 Zn (4 at 3.00 and 2 at 3.01 Å)"}, "lowest_mixture_of_other_formulas": [{"formula": "RhZn", "space_group": "Pm-3m", "share_of_atoms": 0.667, "formation_energy_eV_per_atom": -0.436, "structure_is_from": "the Materials Project"}, {"formula": "MoRh2Zn", "space_group": "P4/mmm", "share_of_atoms": 0.333, "formation_energy_eV_per_atom": -0.341, "structure_is_from": "Alexandria"}], "energy_above_that_mixture_meV_per_atom": -23}, "structure": {"cell": {"a": 4.263, "b": 12.733, "c": 6}, "sites": [["Mo", "2a", 0, 0, 0], ["Rh", "4l", 0, 0.5, 0.2501], ["Rh", "8n", 0, 0.1645, 0.2507], ["Zn", "2d", 0, 0, 0.5], ["Zn", "4i", 0, 0.3313, 0], ["Zn", "4j", 0, 0.3328, 0.5]], "relaxed_in": "r²SCAN", "before_relaxation": {"source": "a guess, made by putting other elements into another crystal's structure, and relaxing or resizing it with learned potentials", "space_group": "Cmmm", "cell": {"a": 4.265, "b": 12.744, "c": 6.031}, "sites": [["Mo", "2a", 0, 0, 0], ["Rh", "4l", 0, 0.5, 0.2474], ["Rh", "8n", 0, 0.1647, 0.2502], ["Zn", "2d", 0, 0, 0.5], ["Zn", "4i", 0, 0.3312, 0], ["Zn", "4j", 0, 0.3332, 0.5]]}}, "notes_on_the_results": {"notes": ["The relaxed crystal is itself among the listed phases, one built by analogy with a form of CrRh₆Zn₅.", "No lower state came from starting with parallel or opposed spins."]}, "run_times": {"relaxation_and_ground_state": ["The learned potential PET-MAD, first guess at the structure, which DFT may not use (12 atoms): 12 s on 4 vCPUs (AMD EPYC).", "r²SCAN single point, 6 runs (12 atoms): from 13 s (192 k-points, light settings) to 33 s (540 k-points) on 4 vCPUs (AMD EPYC), summing to 2.2 min.", "r²SCAN single point, 4 runs (24 atoms, 96 k-points, spin-polarised, light settings): 16 to 25 s each on 16 vCPUs (AMD EPYC), summing to 80 s.", "r²SCAN relaxation (12 atoms, 216 k-points, 5 steps): 12 s on 16 vCPUs (AMD EPYC).", "r²SCAN single point with band energies (12 atoms, 270 k-points, bands at 220 k-points): 16 s on 16 vCPUs (AMD EPYC).", "Together these used 39 vCPU-minutes."]}}